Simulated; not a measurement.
{"formula": "LiVSi2O6", "space_group": "C2/c", "property": "refractive index and optical absorption", "method": {"name": "r²SCAN+U by independent particles, moved to HSE06's gap, without excitons, local fields, phonons or spin–orbit coupling", "program": "dft", "known_error": "We have no test on magnets, and in our tests on 54 other crystals with direct gaps over 1.2 eV, it missed the refractive index measured below the gap by 3% on average."}, "notes": ["In a magnet one shift for all transitions is crude, and those within an ion's own shell, which colour many such crystals, are missing.", "The onsets share the error of HSE06's gap. In our tests on seven magnetic oxides of Ti or V, HSE06's gap was 0.9 to 2.2 eV wider than the measured one.", "Coordinates of k are in the reciprocal axes of the conventional cell.", "The remaining notes are on the crystal's structure and ground state.", "In our tests on oxides, the gap in r²SCAN with a U missed measured ones by 0.5 eV on average, and was about as often too wide as too narrow.", "r²SCAN+U can choose the wrong magnetic order, or give one to a crystal that really has none."], "caution": "Some of these results are doubtful; see the notes after them.", "structure": {"cell": {"a": 9.647, "b": 8.597, "c": 5.32, "beta": 109.63}, "sites": [["Li", "4e", 0, 0.2402, 0.25], ["V", "4e", 0, 0.5933, 0.25], ["Si", "8f", 0.2025, 0.0909, 0.7289], ["O", "8f", 0.1176, 0.4122, 0.1581], ["O", "8f", 0.1288, 0.2597, 0.6675], ["O", "8f", 0.1444, 0.0007, 0.4425]], "relaxed_in": "r²SCAN+U (U = 1 eV on V)", "starting_structure": "a measured one from the Crystallography Open Database"}, "values": {"refractive_index_at_long_wavelengths": 1.73, "electronic_permittivity": 2.98, "refractive_index_at_589_nm": 1.75, "refractive_index_at_589_nm_by_polarisation": {"at 35° from c": 1.7, "along b": 1.76, "at 15° from a": 1.77}, "birefringence_at_long_wavelengths": 0.059, "birefringence_at_589_nm": 0.068, "abbe_number": 49, "onset_of_direct_absorption_at_1_per_μm_eV": 3.56, "onset_above_band_gap_eV": 0.13, "onset_of_direct_absorption_at_10_per_μm_eV": 5.64, "direct_absorption_at_589_nm_per_μm": 0, "efficiency_of_an_ideal_solar_cell_0.5_μm_thick_by_direct_absorption_percent": 0.5}, "ground_state": {"method": "r²SCAN+U", "program": "dft", "energy_above_hull_meV_per_atom": 0, "magnetic_order": "antiferromagnetic"}, "notes_on_the_results": {"notes": ["Every transition is moved up by 1.60 eV, which makes the least direct gap 3.44 eV, as in HSE06. That is also its band gap, to within 0.02 eV.", "The transition across r²SCAN+U's least direct gap, at the zone-boundary point k = (1, 0, 0), is forbidden or nearly so: its Kane energy 2|p|²/m is under 0.01 eV. No transition at that point up to 3.0 eV higher has a mean Kane energy of 1 eV.", "Some polarisation reaches 1 per μm at 3.54 eV, but from 3.68 to 4.70 eV none does, and only at 5.81 eV do they all. The first polarisation lies along b and the last at 35° from c, 90° apart. In between, the strongest absorption falls back to 0.00 per μm, at 3.86 eV.", "Up to 10 eV, the mean ε₂, smoothed, has peaks of 0.97 at 6.0 eV, 1.3 at 7.5 eV, 2.5 at 8.9 eV and 2.5 at 9.6 eV.", "A weaker band lies below the main absorption, and the onset at 1 per μm may be either's."]}, "run_times": {"this_property": ["HSE06 single point with band energies (20 atoms, 36 k-points, bands at 4 k-points, spin-polarised): 56 s on 16 vCPUs (AMD EPYC).", "r²SCAN+U single point with independent-particle optics, 2 runs (20 atoms, 175 k-points, spin-polarised): 41 s (1 k-point for the optics, 37 empty bands) and 9.1 min (61 empty bands) on 16 vCPUs (AMD EPYC).", "Together these used 2.9 vCPU-hours."]}}